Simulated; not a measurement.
{"formula": "La3Cu4P4O2", "space_group": "I4/mmm", "property": "phonon-limited electrical resistivity", "method": {"name": "An attempt at harmonic phonons and their coupling to the electrons by linear response in r²SCAN, without spin–orbit coupling, and then at the Boltzmann equation, whose result our own script scales to the converged plasma energy", "program": "dft"}, "notes": ["The DFT code relaxed the crystal again in r²SCAN, where its volume is the same. Linear response gave its harmonic phonons and their coupling to the electrons, on a mesh that stands for a supercell 12 Å wide. The electrons' smearing of 0.4 eV, with which the phonons were calculated, can hide a weak charge-density wave. For the sums over the Fermi surface, the phonons and their coupling were interpolated onto a much denser mesh."], "caution": "Some of these results are doubtful; see the notes after them.", "values": {"resistivity_300K_microohm_cm": null}, "structure": {"cell": {"a": 4.042, "c": 26.889}, "sites": [["La", "2a", 0, 0, 0], ["La", "4e", 0, 0, 0.296], ["Cu", "8g", 0, 0.5, 0.0934], ["P", "4e", 0, 0, 0.1369], ["P", "4e", 0, 0, 0.4581], ["O", "4d", 0, 0.5, 0.25]], "relaxed_in": "r²SCAN", "starting_structure": "a calculated one from the Materials Project"}, "ground_state": {"method": "r²SCAN", "program": "dft", "energy_above_hull_meV_per_atom": 0, "magnetic_order": "none"}, "notes_on_the_results": {"notes": ["No value is given. Its Fermi surface has features that are too fine for the mesh. There were 2 runs, in which the phonons' mesh, the k-points and the Fermi surface's mesh stood for supercells of the following widths. At 12, 36 and 97 Å, the Fermi surface wasn't well resolved, and λ was 0.76. At 12, 36 and 146 Å, the same happened. No larger mesh was tried, by our limits on a calculation's memory and time.", "The run's numbers follow all the same. They may be far off.", "By the Boltzmann equation, phonons give a perfect crystal 76.5 μΩ cm at 300 K, as the inverse of its mean conductivity. It is 53.6 in the plane of a and b, and 537 along c.", "Carriers, in r²SCAN: a plasma energy of 2.69 eV, 0.31 states per eV per atom at the Fermi level, and a root mean square speed of 0.39 × 10⁶ m/s. The plasma energy is a root mean square over directions. It is 3.22 in the plane of a and b, and 0.994 along c. The density of states is averaged over much less than 0.1 eV, and a mean over that range differs from it.", "Scattering: λ = 0.76, and λ_tr = 0.94 with each collision counted by how much it turns the current. Half of λ_tr comes from phonons under 13.2 meV. The lifetime, by Drude's formula, is 8.82 fs.", "In μΩ cm, the resistivity is 1207 λ_tr over the square of the plasma energy in eV, times 0.94 for how fully 300 K excites the phonons, and times 0.52 for the rest: the current favours the states that scatter least, and the bands change within kT of the Fermi level. With only the temperature and the phonons' excitation changed, as in Ziman's formula, it rises by 0.370% per K at 300 K, and falls to 11.9 μΩ cm at 77 K, where that formula errs high. Half of the resistivity at 77 K comes from phonons under 10.5 meV.", "The mean free path, weighted by the current, is 4.62 nm. A square wire 8 nm wide along a, the best of three directions at right angles, would have 86.7 μΩ cm, if its walls scatter every electron diffusely. Wires in other directions may differ: in our two tests on cubic metals, they gave up to 7% more in NiAl, and about twice as much in ReO₃.", "By Drude's formula, the resistivity is scaled from the plasma energy on the Fermi surface's mesh to the converged one. The mean free path isn't scaled, and its change with the mesh isn't given. With an eighth of the points on the mesh for the Fermi surface, the resistivity comes out within 1%, and the wire's differs by under 1%. The density of states on the mesh for the Fermi surface is 89% above the converged one, so λ is probably about as much too high. The figure that is given for the states at the Fermi level is the converged one, and not the mesh's. These numbers are from the run at 12, 36 and 146 Å. The phonons were calculated directly at none of the wavevectors that would double the primitive cell, so an instability there could be missed."], "on_the_method": {"known_error": "In our tests it gave 0.35 to 1.6 times the measured resistivities of 37 compounds, and typically 0.85 times. Those runs had passed the checks that this one failed."}}, "run_times": {"this_property": ["r²SCAN single point, 2 runs (13 atoms): 10 s (49 k-points) and 20 s (400 k-points) on 4 vCPUs (Intel Xeon).", "r²SCAN relaxation (13 atoms, 243 k-points, 2 steps): 8 s on 16 vCPUs (AMD EPYC).", "r²SCAN DFPT electron–phonon coupling with its ground state, Boltzmann resistivity and Eliashberg equations, 2 runs (13 atoms, 243 k-points, 9-point q-mesh): 56 min (15,552-point fine k- and q-mesh) and 59 min (4,608-point fine k- and q-mesh) on 60 vCPUs (AMD EPYC).", "Together these used 115 vCPU-hours."]}}